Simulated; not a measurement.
{"formula": "Bi3Cu2Sb3O14", "space_group": "C2/m", "property": "Bader charges", "method": {"name": "r²SCAN+U (U = 3 eV on Cu), with Bader's analysis of the density", "program": "our DFT code", "known_error": "In our tests on over 100 crystals, our DFT code's and VASP's mean charges of an element differed by 0.01 e in the median, and by about 0.3 e at most, in perchlorates, where our DFT code's match a calculation with all the electrons."}, "notes": ["Sites are numbered by element in the order of the structure's list, and are given only where an element's atoms differ by 0.05 e or more.", "A Bader charge is not an oxidation state: in a salt it's usually smaller, and in an alloy it also counts how the atoms share the space.", "Our own script averages the atoms' charges, and gives any maximum of the density on a bond between two like atoms of a non-metal or metalloid to those atoms.", "The values leave out spin–orbit coupling.", "The remaining notes are on the crystal's structure and ground state.", "In our tests on ten oxides and oxychlorides of divalent Cu, the gap in r²SCAN with a U missed measured ones by 0.4 eV on average, and was from 1.0 too narrow to 0.4 too wide.", "r²SCAN+U can choose the wrong magnetic order, or give one to a crystal that really has none.", "Where Cu is beyond divalent, the gap and the moments can be false: r²SCAN with a U gave both to LaCuO₃, whose films are paramagnetic metals (Wang et al., arXiv:2504.07369, 2025).", "With a U, an order of the d orbitals can distort a crystal far more than it really does."], "values": {"mean_charges_e": {"Bi": 2.01, "Cu": 1.29, "Sb": 3.09, "O": -1.28}, "charges_of_unlike_sites_e": {"O1": -1.25, "O2": -1.31, "O3": -1.25, "O4": -1.31, "O5": -1.26}, "mean_basin_volumes_Å3": {"Bi": 17.1, "Cu": 10.0, "Sb": 8.9, "O": 13.0}}, "structure": {"cell": {"a": 12.485, "b": 7.504, "c": 7.159, "beta": 123.51}, "sites": [["Bi", "2a", 0, 0, 0], ["Bi", "4f", 0.25, 0.25, 0.5], ["Cu", "2b", 0, 0.5, 0], ["Cu", "2c", 0, 0, 0.5], ["Sb", "2d", 0, 0.5, 0.5], ["Sb", "4e", 0.25, 0.25, 0], ["O", "4i", 0.1099, 0, 0.3969], ["O", "4i", 0.1815, 0, 0.9089], ["O", "4i", 0.4189, 0, 0.6704], ["O", "8j", 0.1232, 0.307, 0.6779], ["O", "8j", 0.1281, 0.2758, 0.0858]], "relaxed_in": "r²SCAN+U (U = 3 eV on Cu)", "starting_structure": "a calculated one from the Materials Project"}, "ground_state": {"method": "r²SCAN+U", "program": "our DFT code", "energy_above_hull_meV_per_atom": 45, "magnetic_order": "antiferromagnetic"}, "notes_on_the_results": {"notes": ["The remaining notes are on the crystal's structure and ground state.", "The crystal's relaxation began in space group R-3m with 22 atoms in the primitive cell, and didn't keep that symmetry."]}, "run_times": {"this_property": ["Our DFT code, r²SCAN+U single point with Bader charges (44 atoms, 72 k-points, spin-polarised): 80 s on 16 vCPUs (AMD EPYC)."]}}